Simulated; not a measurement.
{"formula": "ZnGa2Te4", "space_group": "I-42m", "property": "Bader charges", "method": {"name": "r²SCAN+rVV10, with Bader's analysis of the density", "program": "our DFT code", "known_error": "In our tests on over 100 crystals, our DFT code's and VASP's mean charges of an element differed by 0.01 e in the median, and by about 0.3 e at most, in perchlorates, where our DFT code's match a calculation with all the electrons."}, "notes": ["A Bader charge is not an oxidation state: in a salt it's usually smaller, and in an alloy it also counts how the atoms share the space.", "Our own script averages the atoms' charges, and gives any maximum of the density on a bond between two like atoms of a non-metal or metalloid to those atoms.", "The values leave out spin–orbit coupling.", "The remaining notes are on the crystal's structure and ground state.", "Without spin–orbit coupling, a narrow gap in r²SCAN+rVV10 of a compound of Sb, Te, Hg or Tl can be too wide as well as too narrow.", "With spin–orbit coupling a gap in r²SCAN+rVV10 is usually too narrow, so it needn't be nearer the real one than the gap without."], "caution": "The crystal's structure or ground state is in some doubt; see the notes after the results.", "structure": {"cell": {"a": 5.905, "c": 12.02}, "sites": [["Zn", "2a", 0, 0, 0], ["Ga", "4d", 0, 0.5, 0.25], ["Te", "8i", 0.232, 0.232, 0.3836]], "relaxed_in": "r²SCAN+rVV10", "starting_structure": "a calculated one from the Alexandria database"}, "values": {"mean_charges_e": {"Zn": 0.55, "Ga": 0.69, "Te": -0.48}, "mean_basin_volumes_Å3": {"Zn": 17.0, "Ga": 18.1, "Te": 39.1}}, "ground_state": {"method": "r²SCAN+rVV10", "program": "our DFT code", "energy_above_hull_meV_per_atom": 7, "magnetic_order": "none"}, "notes_on_the_results": {"notes": ["The remaining notes are on the crystal's structure and ground state.", "The crystal lies 7 meV per atom above another structure of this formula, one from the Materials Project in space group I-4."]}, "run_times": {"this_property": ["Our DFT code, r²SCAN+rVV10 single point with Bader charges (7 atoms, 200 k-points): 26 s on 4 vCPUs (AMD EPYC)."]}}